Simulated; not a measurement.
{"property": "migration barrier, by several methods", "host": "ZnTe", "host_structure": "zinc-blende", "defect": "interstitial Hf", "charge": 2, "unpaired_electrons": 0, "definition": "The highest point of the lowest path that was found on which the guest can travel without end in at least one direction, counted from the defect's lowest form (a form is a relaxed local minimum), at a fixed charge and spin. As for diffusion in equilibrium, the path needn't pass through that form, though a guest that starts there has to get out of it first. The guest may take a host atom's site while that atom stays beside it (within 3.3 Å for the lowest form, unless the path has a lower one, and about 4.7 Å on the way, or 0.3 Å more in the larger cell). It leaves out the energy to form the defect, and any trapping at others. That path is r²SCAN's, for travel in all three dimensions. A rough first look in r²SCAN tried the charges +4, +3, +2, +1 and 0. This one was taken as the lowest of those over part of the gap. It needn't be the stable one at a given Fermi level.", "in_every_method": "The structures are r²SCAN's, in fixed supercells on the host's r²SCAN lattice, and the other methods' values are at those. A method shares the doubts of those that it builds on. There is no zero-point, thermal or spin–orbit term, and the two functionals have no added dispersion term. The values are for supercells with no spin polarisation, and a state with opposite moments on two parts of the defect can be lower. A charged cell has a uniform background, and no correction, which would nearly cancel in a barrier.", "check_against_measurements": "Only the two functionals were set against measurements of anything like this defect. The search can miss a lower form or path, which no later method would mend, and a measured barrier can include trapping or be along a harder direction.", "methods": [{"method": "r²SCAN", "program": "dft", "how": "Plane-wave PAW DFT, on the host's r²SCAN lattice, with the supercell fixed and all atoms free. Forms were relaxed from many starts and joined by climbing-image elastic bands, in r²SCAN at 420 eV, in 64 sites with 2×2×2 k-points. The search then went on from its low forms and hops in 128 sites with one mean-value k-point. In all it took 149 relaxations and 89 bands in r²SCAN. r²SCAN's barrier is from single points on the deciding structures, at 520 eV with 2×2×2 k-points. Those runs were made earlier, and aren't among the times below.", "known_error": "It missed 10 loosely measured barriers of interstitials, most in nitrides, by 0.43 eV on average (at worst 1.15 too low).", "barrier_eV": 0.93}, {"method": "HSE06", "program": "dft", "how": "r²SCAN's value, plus the change from r²SCAN to HSE06 in self-consistent single points, in 64 sites at 520 eV with 2×2×2 k-points.", "known_error": "With its own structures it did about as well as r²SCAN on those.", "barrier_eV": 0.89}, {"method": "RPA+ on r²SCAN's orbitals", "program": "dft", "how": "r²SCAN's value, plus the change from r²SCAN to exact exchange with random-phase correlation and a local short-range correction, evaluated once on r²SCAN's orbitals. That is for the whole cell of 64 sites at 500 eV, without the cores' correlation, at the one k-point (½, ½, 0).", "known_error": "It wasn't checked on this sort of defect, and was no nearer than r²SCAN to other guests' measured barriers. Another k-point moved its change by up to 0.24 eV in a test with a small gap, and by 0.03 or less in four others.", "barrier_eV": 0.86, "each_run_with_its_scf": ["104.1 minutes on 32 vCPUs, with 31 GiB", "61.7 minutes on 32 vCPUs, with 31 GiB"]}, {"method": "RPA+ on HSE06's orbitals", "program": "dft", "how": "HSE06's value, plus the change from HSE06 to exact exchange with random-phase correlation and a local short-range correction, evaluated once on HSE06's orbitals. That is for the whole cell of 64 sites at 500 eV, without the cores' correlation, at the one k-point (½, ½, 0).", "known_error": "It wasn't checked on this sort of defect, and was no nearer than r²SCAN to other guests' measured barriers. Other k-points moved its change by up to 0.05 eV in five hops in Si and Ge.", "barrier_eV": 0.88, "each_run_with_its_scf": ["46.5 minutes on 32 vCPUs, with 39 GiB", "58.8 minutes on 32 vCPUs, with 39 GiB"]}, {"method": "CCSD(T) embedded in RPA+", "program": "dft", "how": "The value in RPA+ on HSE06's orbitals, plus the change when coupled cluster with singles, doubles and perturbative triples replaces it for a region around the defect, in the same cell and at the same k-point. It keeps about 8 to 11 virtual natural orbitals for each occupied one, with an MP2 correction for more. The rest of the crystal stays in RPA+.", "known_error": "It wasn't checked on this sort of defect, and was no nearer than r²SCAN to other guests' measured barriers. A larger region or more virtual orbitals moved it by up to 0.03 eV in five simple closed-shell hops.", "why_null": "It wasn't run, since a region of whole shells, with all the nearest neighbours of the atoms that change, would have over about 48 occupied orbitals, the limit that was set for these machines' memory.", "barrier_eV": null}], "structures": {"about": "r²SCAN's places in the smaller cell, in Å, of the atoms near the change, at the minimum and then at the saddle, where like atoms are paired by nearness. The saddle needn't lie beside the minimum, so the arrows needn't show a single hop, and an atom's periodic image may be nearer to the guest than the place that is shown.", "unit_cell_ang": [[6.114, 0.0, 0.0], [0.0, 6.114, 0.0], [0.0, 0.0, 6.114]], "supercell_ang": [[0.0, 0.0, 12.228], [12.228, 0.0, 0.0], [0.0, 12.228, 0.0]], "atoms": ["Hf 0.00 0.00 0.00 → 0.61 0.62 1.09", "Zn -1.58 -1.54 1.53 → -1.29 -1.27 1.11", "Te -1.50 1.82 1.49 → -1.76 1.95 1.54", "Te 1.81 -1.50 1.49 → 1.94 -1.75 1.54", "Te -1.50 -1.50 -1.82 → -1.32 -1.31 -1.69", "Te 1.62 1.65 -1.66 → 1.56 1.57 -1.46"]}, "run_times": ["r²SCAN single point, in the DFT code, 2 runs (65 atoms): 36 to 39 s each on 16 vCPUs (AMD EPYC).", "HSE06 single point, in the DFT code, 2 runs (65 atoms): 325 to 347 s each on 16 vCPUs (AMD EPYC).", "RPA+ single point on r²SCAN's orbitals, in the DFT code, 2 runs (65 atoms): 3,701 to 6,249 s each on 32 vCPUs (Intel Xeon).", "RPA+ single point on HSE06's orbitals, in the DFT code, 2 runs (65 atoms): 2,792 to 3,530 s each on 32 vCPUs (AMD EPYC)."]}